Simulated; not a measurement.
{"formula": "BaCuCrF7", "space_group": "Cc", "property": "a calculation that gave no result", "of": {"calculation": "magnetocrystalline anisotropy", "settings": {"functional": "r2SCAN", "self-consistent": false}}, "method": {"name": "magnetocrystalline anisotropy, for the crystal as relaxed in r²SCAN+U (U = 3 eV on Cu and 1 eV on Cr)", "program": "dft"}, "notes": ["The remaining notes are on the crystal's structure and ground state.", "In our tests on five chlorides and bromides, the gap in r²SCAN with a U was up to 1.5 eV too narrow. We have tested no fluoride, whose gap may be several eV too narrow.", "r²SCAN+U can choose the wrong magnetic order, or give one to a crystal that really has none."], "caution": "The crystal's structure or ground state is in some doubt; see the notes after the results.", "structure": {"cell": {"a": 10.674, "b": 9.988, "c": 5.554, "beta": 118.57}, "sites": [["Ba", "4a", 0, 0.1823, 0], ["Cu", "4a", 0.186, 0.404, 0.6221], ["Cr", "4a", 0.3129, 0.1123, 0.857], ["F", "4a", 0.0055, 0.3156, 0.5118], ["F", "4a", 0.1235, 0.4255, 0.2211], ["F", "4a", 0.129, 0.0477, 0.7395], ["F", "4a", 0.2609, 0.2715, 0.9769], ["F", "4a", 0.2618, 0.2013, 0.5223], ["F", "4a", 0.3689, 0.4597, 0.7221], ["F", "4a", 0.3692, 0.0433, 0.2237]], "relaxed_in": "r²SCAN+U (U = 3 eV on Cu and 1 eV on Cr)", "starting_structure": "a calculated one from the Open Quantum Materials Database"}, "ground_state": {"method": "r²SCAN+U", "program": "dft", "energy_above_hull_meV_per_atom": 10, "magnetic_order": "ferrimagnetic", "kind_of_order_is_decided_in_this_method": false}, "notes_on_the_results": {"notes": ["The anisotropy is not settled, since the spins' response to spin–orbit coupling comes out unstable. An unstable response may be the method's fault, or the calculated collinear order may be no minimum.", "The remaining notes are on the crystal's structure and ground state.", "The crystal lies 10 meV per atom above another structure of this formula, one built by analogy with a form of BaCuFeF₇, in space group C2.", "The magnetic order is undecided, since the lowest states are too close to rank with confidence.", "The gap depends on the order: in r²SCAN+U and on the same k-points, another state, with opposed spins and no net moment, has a gap that is 0.10 eV wider."]}, "run_times": {"this_calculation": ["r²SCAN single point with force-theorem magnetic anisotropy, stopped by an error, 3 runs (20 atoms, 36 k-points, spin-polarised): 54 to 86 s each on 16 vCPUs (AMD EPYC), summing to 3.3 min."]}}